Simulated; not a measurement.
{"title": "an adsorbed PtCl₂ taking Cl from the terrace, and leaving as PtCl₃, on Pt(111) with 1 Cl on the cell's terrace", "sort": "a metal adatom's uptake of a ligand, and its desorption", "process": "chemical etching, by neutral molecules or atoms in a vacuum, with no ions, light or solvent", "equation": "*PtCl₂ + *Cl → PtCl₃(g)", "notation": "A star marks an atom or group that is bound to the metal, and (g) one molecule in the gas. The adatom is written with every ligand that touches it, whether or not that also touches the terrace.", "surface": "Pt(111), with one Pt adatom as *PtCl₂, and 1 further Cl on the terrace in each cell (0.9 per nm²). A learned potential relaxed 240 arrangements, and DFT 3 of the lowest that have just those ligands on the adatom, a further Cl near it and a whole terrace. The lowest that kept those ligands and the terrace in DFT is used, and another form may be lower.", "series": [{"series": "A metal's adatom takes a ligand from the terrace and desorbs (the element that it takes: Cl; the atoms of that element that it already has: 2; its other ligands, which are O atoms: 0; the atoms of that element on the cell's terrace: 1)", "what_changes": "the metal and its face", "here": "Pt on Pt(111)"}, {"series": "A metal's adatom takes a ligand from the terrace and desorbs (the metal and its face: Pt on Pt(111); the atoms of that element that it already has: 2; its other ligands, which are O atoms: 0; the atoms of that element on the cell's terrace: 1)", "what_changes": "the element that it takes", "here": "Cl"}, {"series": "A metal's adatom takes a ligand from the terrace and desorbs (the metal and its face: Pt on Pt(111); the element that it takes: Cl; its other ligands, which are O atoms: 0; the atoms of that element on the cell's terrace: 1)", "what_changes": "the atoms of that element that it already has", "here": 2}, {"series": "A metal's adatom takes a ligand from the terrace and desorbs (the metal and its face: Pt on Pt(111); the element that it takes: Cl; the atoms of that element that it already has: 2; its other ligands, which are O atoms: 0)", "what_changes": "the atoms of that element on the cell's terrace", "here": 1}], "method": {"slab": "The slab was cut from the bulk crystal, with 4 atomic layers. The lowest 2 are held at the bulk's places. For this record DFT relaxed all but the 32 held atoms of the slab's 68 (Pt₆₅Cl₃), in a periodic cell of 11.10 by 11.10 Å at 120° (1.07 nm²) that is 25 Å high.", "dft": "Plane-wave PAW DFT, with a cutoff of 570 eV (around which the plane waves fade out), a 3×3 mesh of k-points centred on Γ, Gaussian smearing of 0.2 eV and a dipole correction. Each gas is one molecule in a box, at the same cutoff. Structures were converged on r²SCAN+rVV10's own forces, to 0.03 eV/Å unless a doubt says otherwise, by our optimiser, in which a learned potential only chooses the next point. Each energy is then a single point with a search for lower electronic states, magnetic ones included. The values in rev-vdW-DF2 and RPBE are such single points on r²SCAN+rVV10's structures, and not those methods' own minima or saddles. RPBE has no dispersion term, so can put a state that dispersion binds, as it does a large adsorbed molecule, far too high.", "search": "Paths were searched with the potential PET-MAD (PET-MAD-S 1.6, learned from r²SCAN without spin), with D3(BJ) added. From 2 choices of reacting atoms it relaxed 94 poses with the bonds half made, tried to climb from 0 of them to saddles, and drove the bonds from 10 other starts, and found 10 paths, repeats included. The choices were of these sorts: with Cl pulled along the terrace; with Cl pulled off the terrace. 4 of the lowest paths were then tried in DFT. Each saddle has a negative curvature in DFT, and was followed down on both sides. A lower path, or another reaction altogether, may exist. Beside those counts, a second search from 20 new starts, with another learned potential, offered DFT two further paths. A further search with the first potential set a terrace's Cl down all around the group, and pulled it in from 7 places where it came to rest. That gave no path, or none that looked clearly better, for DFT to follow. The path from those searches leaves out a move of over 1 Å on the terrace. So a learned potential tried 376 hops, turns and uptakes, in search of a whole route, with any minima that the terrace's symmetry or an exchange of like atoms relates taken as one. DFT sized 2 routes, by a few steps of relaxation at new minima, and across the proposed modes of new saddles. The record gives the best that DFT then followed, with each saddle converged and followed down on both sides. Not every saddle's vibrations were calculated, and at those without, only a few directions were tested for a second negative curvature.", "zero_point_terms": "They are harmonic, from the vibrations of 9 atoms at and around the reacting bonds, with all the others held.", "warnings": "The optimiser's points go through the program's interface for dynamics, which can warn of a trajectory's energy whenever the search jumps to an unrelated structure. A real change of electronic state at a given structure shows against its single point, and is then listed as a doubt."}, "known_errors": ["This sort of step hasn't been checked against measurements. In a related check of 14 measured bonds of H, O, Cl and I atoms to metals, r²SCAN+rVV10 overbound by a mean 12% (28% in the four with a halogen), where RPBE erred by 5%.", "In 25 such steps whose site and path were searched again, from other seeds and harder, the barrier moved by a mean 0.09 eV (16%). It fell by 0.1 to 0.2 eV in four, and rose by 0.1 to 0.5 eV in six. ", "Energies are electronic ones, extrapolated to no smearing, with no zero-point, thermal or entropy terms and no spin–orbit coupling. They hold for this slab and coverage, and the slab's size wasn't varied for this case.", "The adatom stands for one that a step edge, an ion or earlier etching has supplied, and the cost of making it isn't included. Real metals often etch through a thicker reacted layer, or as dimers and trimers, which weren't calculated."], "doubts": ["The leaving molecule has an open shell, for which semilocal DFT without spin–orbit coupling is less sure. That bears only on the energies to the gas.", "Some of these results are doubtful; see the notes after them."], "reacting_bonds": {"mechanism_searched": "The adatom binds one more Cl, which may also stay bound to the terrace. The path ends at the adsorbed PtCl₃, if that has a minimum, and the desorption is then given only as an energy.", "bonds_to_form": ["Pt65–Cl68"], "bonds_free_to_break_or_stay": ["Pt54–Cl68", "Pt55–Cl68", "Pt59–Cl68"]}, "outcome": "Three saddles were found on the path. The step's largest rise is from intermediate 3 to the products apart. The barrier's saddle is that of the approach across the terrace, with the new bond's atoms still 3.4 Å apart. At the path's end the new ligand is on 1 terrace atom.", "values": [{"quantity": "barrier", "definition": "The energy of saddle 3 less that of intermediate 3. It's the path's largest rise from a minimum to a later saddle.", "eV": {"r²SCAN+rVV10": 0.54, "rev-vdW-DF2": 0.41, "RPBE": 0.33}, "agreement": "The slab's 2 methods with dispersion span 0.13 eV, or 24% of r²SCAN+rVV10's value.", "zero_point_term_to_add_eV": {"r²SCAN+rVV10": -0.02}}, {"quantity": "reverse barrier", "definition": "The energy of saddle 3 less that of the path's end. It's the largest such rise on the way back from the path's end, from a minimum that has the new bond, and before any clearly lower one that lacks it.", "eV": {"r²SCAN+rVV10": 0.23, "rev-vdW-DF2": 0.2, "RPBE": 0.14}, "agreement": "The slab's 2 methods with dispersion span 0.03 eV, or 13% of r²SCAN+rVV10's value.", "zero_point_term_to_add_eV": {"r²SCAN+rVV10": -0.01}}, {"quantity": "largest rise", "definition": "Each method's own largest rise from one state to a later one, between the reactants and the products, among the states that it calculated. In r²SCAN+rVV10 it's from intermediate 3 to the products apart.", "eV": {"r²SCAN+rVV10": 4.47, "rev-vdW-DF2": 3.77, "RPBE": 1.89}, "agreement": "The slab's 2 methods with dispersion span 0.70 eV, or 16% of r²SCAN+rVV10's value.", "zero_point_term_to_add_eV": {"r²SCAN+rVV10": -0.04}}, {"quantity": "reaction energy", "definition": "The energy of the products apart less that of the surface before the step. It's negative where the step releases energy. The surface after was relaxed from an earlier path's end, and may not be in its lowest form.", "eV": {"r²SCAN+rVV10": 4.45, "rev-vdW-DF2": 3.76, "RPBE": 1.88}, "agreement": "The slab's 2 methods with dispersion agree on the sign, and span 0.69 eV, or 16% of r²SCAN+rVV10's value. RPBE, without dispersion, has the same sign as r²SCAN+rVV10.", "zero_point_term_to_add_eV": {"r²SCAN+rVV10": -0.03}}, {"quantity": "reaction energy before anything leaves", "definition": "The energy of the path's end less that of the surface before the step. The path's end may not be the adsorbed product's lowest form.", "eV": {"r²SCAN+rVV10": 0.29, "rev-vdW-DF2": 0.2, "RPBE": 0.17}, "agreement": "The slab's 2 methods with dispersion agree on the sign, and span 0.09 eV, or 31% of r²SCAN+rVV10's value. RPBE, without dispersion, has the same sign as r²SCAN+rVV10.", "zero_point_term_to_add_eV": {"r²SCAN+rVV10": -0.01}}, {"quantity": "desorption energy of what leaves", "definition": "The energy of the products apart less that of the path's end. It includes the surface's relaxation afterwards, and no barrier to it was searched for. The path's end may not be the adsorbed product's lowest form.", "eV": {"r²SCAN+rVV10": 4.16, "rev-vdW-DF2": 3.56, "RPBE": 1.7}, "agreement": "The slab's 2 methods with dispersion agree on the sign, and span 0.60 eV, or 14% of r²SCAN+rVV10's value. RPBE, without dispersion, has the same sign as r²SCAN+rVV10.", "zero_point_term_to_add_eV": {"r²SCAN+rVV10": -0.02}}, {"quantity": "reaction energy to the lowest adsorbed product found", "definition": "The energy of the lowest adsorbed product of a separate search, to which no path is given, less that of the surface before the step. In it the adatom is on 2 terrace atoms, and has Cl at 2.27 Å (clear of the terrace), Cl at 2.29 Å (on 1 terrace atom) and Cl at 2.30 Å (on 1 terrace atom).", "eV": {"r²SCAN+rVV10": 0.12, "rev-vdW-DF2": -0.02, "RPBE": -0.39}, "agreement": "The slab's 2 methods with dispersion lie on both sides of zero, and span 0.14 eV, or 117% of r²SCAN+rVV10's value. RPBE, without dispersion, has the opposite sign to r²SCAN+rVV10.", "zero_point_term_to_add_eV": {"r²SCAN+rVV10": 0.01}}, {"quantity": "desorption energy from the lowest adsorbed product found", "definition": "The energy of the products apart less that of this adsorbed product. No barrier to it was searched for.", "eV": {"r²SCAN+rVV10": 4.33, "rev-vdW-DF2": 3.78, "RPBE": 2.27}, "agreement": "The slab's 2 methods with dispersion agree on the sign, and span 0.55 eV, or 13% of r²SCAN+rVV10's value. RPBE, without dispersion, has the same sign as r²SCAN+rVV10.", "zero_point_term_to_add_eV": {"r²SCAN+rVV10": -0.04}}], "rate_constants": {"about": "log₁₀ of rates in s⁻¹ over one saddle at one site, by harmonic transition-state theory. Each takes its method's energies, and r²SCAN+rVV10's quantum vibrations of the atoms that the zero-point terms cover, with those under 50 cm⁻¹ raised to that. The spread is that of the methods with dispersion. It isn't the whole error, since tunnelling, other paths, anharmonic motion and the other atoms' entropy are left out. None is given where a barrier is too low for the theory, or from a molecule that the method binds by under 3kT. They haven't been checked against measurements, and aren't rates of growth or etching.", "tables": [{"of": "From intermediate 3 over saddle 3. The products lie above this saddle, so the whole step can be far slower.", "rates": [{"celsius": 25, "log10_per_second": {"r²SCAN+rVV10": 4.1, "rev-vdW-DF2": 6.3, "RPBE": 7.6}, "spread_in_decades": 2.2}, {"celsius": 250, "log10_per_second": {"r²SCAN+rVV10": 8.0, "rev-vdW-DF2": 9.2, "RPBE": 10.0}, "spread_in_decades": 1.2}, {"celsius": 600, "log10_per_second": {"r²SCAN+rVV10": 10.1, "rev-vdW-DF2": 10.8, "RPBE": 11.3}, "spread_in_decades": 0.7}]}, {"of": "Backwards from the path's end over saddle 3.", "rates": [{"celsius": 25, "log10_per_second": {"r²SCAN+rVV10": 9.2, "rev-vdW-DF2": 9.7, "RPBE": 10.6}, "spread_in_decades": 0.5}, {"celsius": 250, "log10_per_second": {"r²SCAN+rVV10": 10.8, "rev-vdW-DF2": 11.1, "RPBE": 11.7}, "spread_in_decades": 0.3}, {"celsius": 600, "log10_per_second": {"r²SCAN+rVV10": 11.7, "rev-vdW-DF2": 11.9, "RPBE": 12.2}, "spread_in_decades": 0.2}]}]}, "notes": ["Where two minima follow each other on the path, the saddle between them wasn't located. They can differ in conformation or in bonding."], "states": {"about": "All of these are r²SCAN+rVV10's, unless a key names another method. An atom's number is its place in the cell, and a bonded neighbour is any atom within about 1.3 times the sum of the covalent radii, which at a saddle can be a mere contact. Energies count from the surface before the step, with any arriving gas far away. An imaginary wavenumber is from DFT's curvature along a direction that the optimiser's model gave, so its size is a lower limit. Atoms' moments are Hirshfeld's. Where a molecule has no bound empty level, its LUMO is a state of its box. A d band's centre is taken from 10 eV below the Fermi level to 5 eV above. The dipole is the whole cell's, and is positive where its positive end is on top.", "in_order": [{"state": "the surface before the step", "is": "a minimum", "energy_eV": 0.0, "lengths_Å": {"Pt65–Cl68": 4.49, "Pt54–Cl68": 6.04, "Pt55–Cl68": 4.64, "Pt59–Cl68": 4.63}, "bonded_neighbours_Å": {"Pt54": "9 Pt at 2.72 to 2.81", "Pt55": "9 Pt at 2.67 to 2.82", "Pt59": "9 Pt at 2.67 to 2.81", "Pt65": "Cl67 2.26, Cl66 2.26, Pt53 2.66, Pt52 2.66", "Cl68": "Pt62 2.47, Pt51 2.48, Pt63 2.48"}, "bader_charges_e": {"Pt54": -0.03, "Pt55": -0.03, "Pt59": -0.03, "Pt65": 0.3, "Cl68": -0.32}, "work_function_eV": 5.51, "d_band_centres_from_the_fermi_level_eV": {"Pt54": -2.5, "Pt55": -2.51, "Pt59": -2.52, "Pt65": -2.14}, "dipole_e_Å": 0.18}, {"state": "the path's start", "is": "a minimum", "energy_eV": 0.0, "lengths_Å": {"Pt65–Cl68": 4.49, "Pt54–Cl68": 6.04, "Pt55–Cl68": 4.64, "Pt59–Cl68": 4.63}}, {"state": "saddle 1", "is": "a saddle", "energy_eV": 0.26, "lengths_Å": {"Pt65–Cl68": 4.95, "Pt54–Cl68": 4.8, "Pt55–Cl68": 3.72, "Pt59–Cl68": 6.04}, "angles_deg": {"Pt54–Cl68–Pt65": 112, "Pt55–Cl68–Pt65": 79, "Pt59–Cl68–Pt65": 87}, "imaginary_wavenumber_per_cm": 84, "bonded_neighbours_Å": {"Pt54": "9 Pt at 2.73 to 2.82", "Pt55": "9 Pt at 2.72 to 2.84", "Pt59": "9 Pt at 2.72 to 2.84", "Pt65": "Cl67 2.26, Cl66 2.26, Pt53 2.65, Pt52 2.66", "Cl68": "Pt51 2.37, Pt50 2.73, Pt62 2.76"}, "bader_charges_e": {"Pt54": -0.03, "Pt55": -0.03, "Pt59": -0.03, "Pt65": 0.31, "Cl68": -0.35}, "work_function_eV": 5.61, "dipole_e_Å": 0.13, "other_bonds_since_the_reactants": "Pt50–Cl68 formed, and Pt63–Cl68 parted"}, {"state": "intermediate 1", "is": "a minimum", "energy_eV": 0.01, "lengths_Å": {"Pt65–Cl68": 5.0, "Pt54–Cl68": 3.7, "Pt55–Cl68": 2.49, "Pt59–Cl68": 4.64}, "other_bonds_since_the_reactants": "Pt50–Cl68 formed, and Pt62–Cl68 and Pt63–Cl68 parted"}, {"state": "saddle 2", "is": "a saddle", "energy_eV": 0.22, "lengths_Å": {"Pt65–Cl68": 5.54, "Pt54–Cl68": 3.26, "Pt55–Cl68": 2.3, "Pt59–Cl68": 3.8}, "angles_deg": {"Pt54–Cl68–Pt65": 135, "Pt55–Cl68–Pt65": 79, "Pt59–Cl68–Pt65": 109}, "imaginary_wavenumber_per_cm": 46, "bonded_neighbours_Å": {"Pt54": "9 Pt at 2.74 to 2.86", "Pt55": "Cl68 2.30, 9 Pt at 2.75 to 2.87", "Pt59": "9 Pt at 2.72 to 2.80", "Pt65": "Cl66 2.26, Cl67 2.26, Pt53 2.65, Pt52 2.66", "Cl68": "Pt55 2.30"}, "bader_charges_e": {"Pt54": 0.0, "Pt55": 0.14, "Pt59": -0.02, "Pt65": 0.31, "Cl68": -0.37}, "work_function_eV": 5.74, "dipole_e_Å": 0.05, "other_bonds_since_the_reactants": "Pt51–Cl68, Pt62–Cl68 and Pt63–Cl68 parted"}, {"state": "intermediate 2", "is": "a minimum", "energy_eV": 0.2, "lengths_Å": {"Pt65–Cl68": 5.66, "Pt54–Cl68": 3.22, "Pt55–Cl68": 2.29, "Pt59–Cl68": 3.43}, "other_bonds_since_the_reactants": "Pt51–Cl68, Pt62–Cl68 and Pt63–Cl68 parted"}, {"state": "intermediate 3", "is": "a minimum", "energy_eV": -0.02, "lengths_Å": {"Pt65–Cl68": 5.23, "Pt54–Cl68": 2.47, "Pt55–Cl68": 2.49, "Pt59–Cl68": 2.47}, "bonded_neighbours_Å": {"Pt54": "Cl68 2.47, 9 Pt at 2.65 to 2.95", "Pt55": "Cl68 2.49, 9 Pt at 2.68 to 2.96", "Pt59": "Cl68 2.47, 9 Pt at 2.69 to 2.96", "Pt65": "Cl67 2.26, Cl66 2.27, Pt52 2.65, Pt53 2.66", "Cl68": "Pt59 2.47, Pt54 2.47, Pt55 2.49"}, "bader_charges_e": {"Pt54": 0.07, "Pt55": 0.06, "Pt59": 0.06, "Pt65": 0.3, "Cl68": -0.32}, "work_function_eV": 5.5, "dipole_e_Å": 0.19, "other_bonds_since_the_reactants": "Pt51–Cl68, Pt62–Cl68 and Pt63–Cl68 parted"}, {"state": "saddle 3", "is": "a saddle", "energy_eV": 0.52, "lengths_Å": {"Pt65–Cl68": 3.37, "Pt54–Cl68": 2.29, "Pt55–Cl68": 3.77, "Pt59–Cl68": 3.75}, "angles_deg": {"Pt54–Cl68–Pt65": 88, "Pt55–Cl68–Pt65": 128, "Pt59–Cl68–Pt65": 127}, "imaginary_wavenumber_per_cm": 54, "bonded_neighbours_Å": {"Pt54": "Cl68 2.29, 9 Pt at 2.77 to 2.86", "Pt55": "9 Pt at 2.76 to 2.79", "Pt59": "9 Pt at 2.75 to 2.80", "Pt65": "Cl67 2.29, Cl66 2.30, Pt52 2.56, Pt53 2.69, Pt49 2.80", "Cl68": "Pt54 2.29"}, "bader_charges_e": {"Pt54": 0.16, "Pt55": -0.02, "Pt59": -0.02, "Pt65": 0.33, "Cl68": -0.38}, "work_function_eV": 5.9, "dipole_e_Å": -0.05, "other_bonds_since_the_reactants": "Pt64–Cl67 formed, and Pt51–Cl68, Pt62–Cl68 and Pt63–Cl68 parted"}, {"state": "the path's end", "is": "a minimum", "energy_eV": 0.29, "lengths_Å": {"Pt65–Cl68": 2.51, "Pt54–Cl68": 2.41, "Pt55–Cl68": 4.24, "Pt59–Cl68": 4.24}, "bonded_neighbours_Å": {"Pt54": "Cl68 2.41, 9 Pt at 2.76 to 2.89", "Pt55": "9 Pt at 2.76 to 2.81", "Pt59": "9 Pt at 2.76 to 2.81", "Pt65": "Cl66 2.50, Cl67 2.50, Cl68 2.51, Pt52 2.56, Pt53 2.56, Pt49 2.56", "Cl68": "Pt54 2.41, Pt65 2.51"}, "bader_charges_e": {"Pt54": 0.12, "Pt55": -0.04, "Pt59": -0.04, "Pt65": 0.36, "Cl68": -0.33}, "work_function_eV": 5.99, "dipole_e_Å": -0.1, "other_bonds_since_the_reactants": "Pt49–Pt65 and Pt64–Cl67 formed, and Pt49–Cl67, Pt51–Cl68, Pt62–Cl68 and Pt63–Cl68 parted"}, {"state": "the surface after the step", "is": "a minimum", "bonded_neighbours_Å": {"Pt54": "9 Pt at 2.77 to 2.79", "Pt55": "9 Pt at 2.78 to 2.79", "Pt59": "9 Pt at 2.78 to 2.79"}, "bader_charges_e": {"Pt54": -0.05, "Pt55": -0.05, "Pt59": -0.05}, "work_function_eV": 5.82, "dipole_e_Å": 0.0}, {"state": "the leaving gas", "is": "a molecule of PtCl₃", "lengths_Å": {"Pt65–Cl68": 2.16}, "bonded_neighbours_Å": {"Pt65": "Cl68 2.16, Cl66 2.20, Cl67 2.20", "Cl68": "Pt65 2.16"}, "bader_charges_e": {"Pt65": 0.79, "Cl68": -0.19}, "moments_muB": {"molecule": 1.0, "Pt65": 0.45, "Cl68": 0.19, "Cl66": 0.18, "Cl67": 0.18}, "homo_lumo_gap_eV": {"r²SCAN+rVV10": 0.69}}]}, "structures": {"about": "Positions in Å of the reacting groups and the atoms that hold them, with the vacuum along +z. The minima and saddles are r²SCAN+rVV10's. The slab is periodic in its plane, so two bonded atoms may be printed a cell apart.", "the path's start": "Pt49 -0.04 6.43 12.83; Pt50 -1.35 8.81 12.75; Pt51 2.90 1.61 12.77; Pt52 1.40 3.97 12.77; Pt53 2.86 6.43 12.81; Pt54 1.43 8.81 12.78; Pt55 0.09 11.18 12.81; Pt56 4.29 3.99 12.85; Pt59 2.76 11.20 12.82; Pt62 -4.14 8.69 12.79; Pt63 -0.09 1.63 12.80; Pt64 -1.41 4.01 12.78; Pt65 2.07 5.21 15.04; Cl66 4.02 4.07 15.22; Cl67 0.12 6.34 15.21; Cl68 -4.13 10.40 14.58", "saddle 1": "Pt49 -0.02 6.40 12.82; Pt50 -1.33 8.78 12.78; Pt51 2.82 1.55 12.81; Pt52 1.41 3.93 12.81; Pt53 2.88 6.42 12.81; Pt54 1.46 8.80 12.77; Pt55 0.11 11.17 12.77; Pt56 4.30 3.96 12.84; Pt59 2.83 11.18 12.81; Pt62 -4.15 8.74 12.79; Pt63 0.00 1.55 12.78; Pt64 -1.36 3.95 12.78; Pt65 2.09 5.21 15.04; Cl66 4.06 4.09 15.21; Cl67 0.14 6.33 15.21; Cl68 -2.72 9.93 14.84", "saddle 2": "Pt49 -0.02 6.41 12.82; Pt50 -1.38 8.79 12.76; Pt51 2.79 1.53 12.77; Pt52 1.43 3.90 12.82; Pt53 2.90 6.42 12.81; Pt54 1.48 8.78 12.75; Pt55 0.11 11.16 12.86; Pt56 4.27 3.95 12.83; Pt59 2.87 11.19 12.79; Pt62 -4.13 8.78 12.80; Pt63 0.04 1.55 12.80; Pt64 -1.35 3.96 12.78; Pt65 2.07 5.24 15.03; Cl66 4.02 4.12 15.19; Cl67 0.11 6.37 15.20; Cl68 -0.11 10.46 15.04", "saddle 3": "Pt49 0.00 6.43 12.76; Pt50 -1.40 8.82 12.79; Pt51 2.80 1.53 12.80; Pt52 1.39 3.83 12.72; Pt53 2.85 6.44 12.75; Pt54 1.41 8.82 12.88; Pt55 0.02 11.22 12.80; Pt56 4.20 4.00 12.87; Pt59 2.79 11.22 12.80; Pt62 -4.14 8.79 12.80; Pt63 0.01 1.53 12.80; Pt64 -1.38 3.98 12.83; Pt65 1.55 5.30 14.81; Cl66 3.70 4.57 15.19; Cl67 -0.69 5.15 15.23; Cl68 1.43 8.65 15.17", "the path's end": "Pt49 -0.12 6.47 12.72; Pt50 -1.43 8.84 12.79; Pt51 2.78 1.55 12.79; Pt52 1.39 3.87 12.72; Pt53 2.89 6.47 12.72; Pt54 1.39 8.78 12.94; Pt55 0.01 11.22 12.80; Pt56 4.13 4.02 12.94; Pt59 2.77 11.22 12.80; Pt62 -4.16 8.81 12.80; Pt63 0.00 1.54 12.79; Pt64 -1.36 4.02 12.94; Pt65 1.39 5.60 14.59; Cl66 3.48 4.40 15.23; Cl67 -0.71 4.40 15.23; Cl68 1.39 8.03 15.23"}, "notes_on_the_results": {"doubts": ["The program warned of the electronic state or energy of the lowest adsorbed product (unconfirmed nonmagnetic state).", "At saddle 3 none of the step's own bonds is clearly forming or breaking: each is either well beyond a bond's length or little changed by the unstable mode, in which Cl67 moves most. So it's either a very loose saddle or that of another motion on the way, such as a group's turning. Values that rest on it are this path's, and a better path may lie lower.", "The program warned of the electronic state or energy of the surface before the step (unconfirmed nonmagnetic state).", "The program warned of the electronic state or energy of the surface after the step (unconfirmed nonmagnetic state).", "The program warned of the electronic state or energy of the path's start (unconfirmed nonmagnetic state).", "The program warned of the electronic state or energy of saddle 1 (unconfirmed nonmagnetic state).", "The program warned of the electronic state or energy of intermediate 1 (unconfirmed nonmagnetic state).", "The program warned of the electronic state or energy of saddle 2 (unconfirmed nonmagnetic state).", "The program warned of the electronic state or energy of intermediate 2 (unconfirmed nonmagnetic state).", "The program warned of the electronic state or energy of intermediate 3 (unconfirmed nonmagnetic state).", "The program warned of the electronic state or energy of saddle 3 (unconfirmed nonmagnetic state).", "The program warned of the electronic state or energy of the path's end (unconfirmed nonmagnetic state)."]}, "run_times": ["search for an adatom's site with the learned potential PET-MAD and D3(BJ), 2 runs (68 atoms): 622 to 732 s each on 16 vCPUs (AMD EPYC).", "r²SCAN+rVV10 relaxation, with the learned potential PET-MAD choosing the steps, 9 runs (64 to 68 atoms): 103 to 1,168 s each on 16 vCPUs (AMD EPYC, AMD EPYC 9755, Intel Xeon).", "r²SCAN+rVV10 single point, with a search for lower electronic states, 18 runs (64 to 68 atoms): 1,617 to 5,991 s each on 16 vCPUs (AMD EPYC, AMD EPYC 9755, Intel Xeon, Intel Xeon Platinum 8259CL).", "r²SCAN+rVV10 relaxations of a molecule in the DFT code, from several shapes and spins (4 atoms): 2,006 s on 8 vCPUs (AMD EPYC).", "search for the step's paths with the learned potential PET-MAD and D3(BJ) (68 atoms): 911 s on 16 vCPUs (AMD EPYC).", "starts for a second search with the learned potential PET-MAD and D3(BJ) (68 atoms): 473 s on 8 vCPUs (AMD EPYC).", "searches for saddles and their ends with a learned potential, and not DFT, 8 runs (68 atoms): 19 to 100 s each on one shared H100.", "single points on a second search's paths with the learned potential PET-MAD and D3(BJ) (68 atoms): 54 s on 4 vCPUs (AMD EPYC).", "r²SCAN+rVV10 search for saddles and their ends in the DFT code, with the learned potential PET-MAD choosing the steps, 2 runs (68 atoms): 2,210 to 6,889 s each on 16 vCPUs (AMD EPYC, AMD EPYC 9755).", "r²SCAN+rVV10 relaxation of a molecule in the DFT code, with the learned potential PET-MAD choosing the steps, 2 runs (4 atoms): 44 to 78 s each on 8 vCPUs (AMD EPYC).", "r²SCAN+rVV10 single point of a molecule in the DFT code, with a search for lower electronic states, 2 runs (4 atoms): 30 to 47 s each on 8 vCPUs (AMD EPYC).", "rev-vdW-DF2 single point of a molecule in the DFT code, with a search for lower electronic states (4 atoms): 40 s on 8 vCPUs (Intel Xeon).", "RPBE single point of a molecule in the DFT code, with a search for lower electronic states (4 atoms): 23 s on 8 vCPUs (Intel Xeon).", "rev-vdW-DF2 single point, with a search for lower electronic states, 3 runs (68 atoms): 366 to 2,542 s each on 16 vCPUs (AMD EPYC, AMD EPYC 9755, Intel Xeon).", "RPBE single point, with a search for lower electronic states, 3 runs (68 atoms): 308 to 2,429 s each on 16 vCPUs (AMD EPYC, Intel Xeon, Intel Xeon 6975P-C).", "rev-vdW-DF2 single points on 3 structures in the DFT code, with a search for lower electronic states (68 atoms): 1,117 s on 16 vCPUs (AMD EPYC).", "RPBE single points on 3 structures in the DFT code, with a search for lower electronic states (68 atoms): 1,080 s on 16 vCPUs (AMD EPYC).", "r²SCAN+rVV10 force constants by finite differences in the DFT code, 8 runs (64 to 68 atoms): 1,134 to 5,593 s each on 16 vCPUs (AMD EPYC, AMD EPYC 9755, Intel Xeon, Intel Xeon 6975P-C, Intel Xeon Platinum 8259CL).", "r²SCAN+rVV10 force constants by finite differences in the DFT code (4 atoms): 273 s on 8 vCPUs (AMD EPYC).", "search for paths from an adatom's other sides with the learned potential PET-MAD and D3(BJ) (68 atoms): 1,977 s on 16 vCPUs (AMD EPYC).", "relaxations with a learned potential, and not DFT (68 atoms): 1 s on one shared H100.", "r²SCAN+rVV10 rough relaxation of a proposed saddle across its mode in the DFT code, with the learned potential PET-MAD choosing the steps, 5 runs (68 atoms): 195 to 339 s each on 16 vCPUs (AMD EPYC 9755).", "r²SCAN+rVV10 rough relaxation of a proposed minimum in the DFT code, with the learned potential PET-MAD choosing the steps, 3 runs (68 atoms): 174 to 207 s each on 16 vCPUs (AMD EPYC 9755, Intel Xeon Platinum 8488C).", "rev-vdW-DF2 single points on 4 structures in the DFT code, with a search for lower electronic states (68 atoms): 3,262 s on 16 vCPUs (AMD EPYC 9755).", "RPBE single points on 4 structures in the DFT code, with a search for lower electronic states (68 atoms): 4,702 s on 16 vCPUs (Intel Xeon Platinum 8259CL)."]}